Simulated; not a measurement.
{"formula": "Mn3Sc3S8", "space_group": "C2/m", "property": "orbital make-up of the electronic states", "method": {"name": "r²SCAN, with Löwdin's projections of the states", "program": "our DFT code", "known_error": "In our tests on 61 crystals, our DFT code and VASP agreed within 0.05 eV on a centre and 1 point on a share nine times in ten, but another choice of orbitals often changes a share by 10 to 60% of itself, and typically moves a centre by 0.1 eV, or by 0.3 for an early metal's d and 0.7 for a metal's p."}, "notes": ["Our DFT code projects the states on free atoms' orbitals, made orthogonal by Löwdin's method, and our own script averages over energy, so counts and shares are approximate.", "A shell's centre is the mean energy of the middle 80% of its filled states, over all its element's atoms, and its marks are the means around their 10% and 90% points. Its count includes its share of the bonds, so a formally empty shell has one too.", "Energies are from the valence-band top, and states are counted down to −12 eV, or −17 for Sc 3d and S 3p. A shell may have gaps between its marks, so its centre is a mean and needn't be a level. Weight in a distant band can pull a mark far out, and the centre too.", "The shares of the highest filled and the lowest empty state are means over any states that are degenerate with them. Those within 0.3 eV can differ, since a flatter band nearby can outweigh that state.", "The rest of the states lies in shells that aren't named, such as most elements' outer s, or in no orbital, as between the atoms. Most metals' empty p shells aren't projected on, so their neighbours' counts and shares take in part of that weight.", "The d shell of Sc is wide enough to take in part of the neighbours' states, so its weight in the filled states can be too high.", "The remaining notes are on the crystal's structure and ground state.", "r²SCAN can choose the wrong magnetic order, or give one to a crystal that really has none."], "caution": "The crystal's structure or ground state is in some doubt; see the notes after the results.", "structure": {"cell": {"a": 12.965, "b": 7.386, "c": 7.326, "beta": 124.16}, "sites": [["Mn", "2a", 0, 0, 0], ["Mn", "4i", 0.3781, 0, 0.6303], ["Sc", "2c", 0, 0, 0.5], ["Sc", "4e", 0.25, 0.25, 0], ["S", "4i", 0.2391, 0, 0.7471], ["S", "4i", 0.2484, 0, 0.2389], ["S", "8j", 0.0077, 0.2315, 0.7713]], "relaxed_in": "r²SCAN", "starting_structure": "a calculated one from the Alexandria database"}, "values": {"filled_shells": {"Mn 3d": {"electrons_per_atom": 5.2, "centre_eV": -2.85, "lower_mark_eV": -4.3, "upper_mark_eV": -1.0}, "Sc 3d": {"electrons_per_atom": 1.6, "centre_eV": null, "lower_mark_eV": null, "upper_mark_eV": -1.2}, "S 3p": {"electrons_per_atom": 4.9, "centre_eV": -2.69, "lower_mark_eV": -4.4, "upper_mark_eV": -1.0}}, "shares_within_0.3_eV_of_the_valence_band_top_percent": {"S 3p": 62, "Mn 3d": 30, "Sc 3d": 4, "the rest": 4}, "shares_within_0.3_eV_of_the_conduction_band_bottom_percent": {"S 3p": 55, "Mn 3d": 33, "Sc 3d": 6, "the rest": 6}, "shares_of_the_highest_filled_state_percent": {"S 3p": 58, "Mn 3d": 30, "Sc 3d": 7, "the rest": 5}, "shares_of_the_lowest_empty_state_percent": {"S 3p": 54, "Mn 3d": 34, "Sc 3d": 4, "the rest": 8}}, "ground_state": {"method": "r²SCAN", "program": "our DFT code", "energy_above_hull_meV_per_atom": 22, "magnetic_order": "antiferromagnetic", "kind_of_order_is_decided_in_this_method": false}, "notes_on_the_results": {"notes": ["Part of Sc 3d lies far down, among the s bands, which pull its lower mark down to −9.8 eV, and can pull its centre too, which comes out at −3.11 eV, so neither is given as a value.", "The remaining notes are on the crystal's structure and ground state.", "The crystal's relaxation began in space group R-3m with 14 atoms in the primitive cell, and didn't keep that symmetry.", "The magnetic order is undecided, since the lowest states are too close to rank with confidence.", "Against the structure on which the magnetic orders were first compared, the lowest one's relaxation strains the crystal by up to 2.0% and shifts atoms by up to 0.10 Å.", "Without a U, the gap in r²SCAN of a compound with moments on an open d shell can be several times too narrow."]}, "run_times": {"this_property": ["Our DFT code, r²SCAN single point with density of states (28 atoms, 5×5×5 k-mesh, 9×9×9 k-mesh for the density of states, spin-polarised): 2.2 min on 16 vCPUs (AMD EPYC)."]}}